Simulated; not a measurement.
{"material": "amorphous ScTaO₄ on 4H-SiC", "family": "amorphous insulators on GaN and silicon carbide", "design": {"channel": "4H-SiC", "host": "Sc", "guest": "Ta", "share": 0.5, "nitrogen": 0}, "what": "one periodic stack of amorphous ScTaO₄ and 4H-SiC(0001), with two interfaces", "formula": "Sc16Ta16C120H24O76Si120", "method": "Quenched from the melt with the learned potential PET-MAD, and partly relaxed in r²SCAN with the channel's inner planes held. The barriers use this stack's line-up, HSE06 edges for the channel, and dielectric-dependent PBE0 edges for the vibrating glass. The channel is two mirrored halves, whose backs are capped with hydrogen and face each other across a gap.", "check_against_measurements": {"summary": "Barriers for holes were compared with 18 photoemission values from three groups, mostly of simple oxides on GaN. A change of insulator within one group's values was 0.63 eV off, against 1.03 eV for predicting no change, but among the metal oxides alone it was hardly better than predicting no change. Barriers for electrons failed the same check (1.6 eV off, no better than no change), and oxynitrides, the interface's own dipole and the other properties are unchecked.", "properties": {"barrier for holes": {"bar": "missed, with an error in a change of 0.63 eV, where 0.5 was allowed and predicting no change gives 1.03", "least_change_taken_as_resolved": "0.65 eV"}}, "failed": {"barrier for electrons": "an error in a change of 1.63 eV, against a bar of 0.50 and 1.60 for predicting no change"}}, "known_limit": "Against 12 measured cases on GaN and SiC, ten of this method's conduction edges were within about 0.8 eV, as often high as low. MgO's was about 3 eV too low, and that of an oxide of Al and Ti 1.5 eV too high. So a change in the barrier for electrons between insulators was no better than predicting none.", "caveats": ["By our own rule, a cell is partly crystallised if its cations' strongest Bragg peak is over half a perfect crystal's. Glassy ones have 0.15 to 0.4 of it, and some lie between.", "The hybrid's gaps of these glasses can miss those of real films by about 2 eV either way. Silica's is 9.9 eV against a measured 8.9 (Afanas'ev and Stesmans, 2000), and MgO's barriers on GaN are 2.3 eV for holes and 0.1 for electrons, against a measured 1.2 and 2.8 (Supardan and colleagues, 2019)."], "quench_ps": 13.8, "partly_crystallised": false, "strongest_bragg_peak_of_the_cations": 0.292, "barriers_ev": {"electrons": 0.427, "holes": 2.186}, "r2scan_gap_at_one_k_point_ev": 2.786, "largest_force_left_ev_angstrom": 0.08, "structure_from_learned_potential": {"lattice_angstrom": [[9.228, 5.328, 0.0], [-9.228, 5.328, 0.0], [0.0, 0.0, 43.818]], "sites_fractional": [["Si", 0.9994, 0.5011, 0.6246], ["Si", 0.1688, 0.8359, 0.6268], ["Si", 0.9989, 0.0018, 0.6264], ["Si", 0.1613, 0.3308, 0.6263], ["Si", 0.335, 0.6709, 0.626], ["Si", 0.3314, 0.1686, 0.6235], ["Si", 0.498, 0.5027, 0.6248], ["Si", 0.6643, 0.8338, 0.6266], ["Si", 0.4999, 0.0081, 0.6264], ["Si", 0.6664, 0.3368, 0.6245], ["Si", 0.8345, 0.6737, 0.6259], ["Si", 0.833, 0.1708, 0.6262], ["C", 0.1673, 0.6682, 0.6117], ["C", 0.3329, 0.0021, 0.6106], ["C", 0.1636, 0.167, 0.611], ["C", 0.3295, 0.5003, 0.6119], ["C", 0.5007, 0.8387, 0.612], ["C", 0.5002, 0.3369, 0.6107], ["C", 0.6658, 0.669, 0.611], ["C", 0.8315, 0.0015, 0.6124], ["C", 0.6674, 0.1704, 0.6112], ["C", 0.8331, 0.5048, 0.6115], ["C", 0.0021, 0.8373, 0.6118], ["C", 0.9988, 0.3343, 0.6106], ["Si", 0.167, 0.667, 0.5683], ["Si", 0.3331, 0.9998, 0.568], ["Si", 0.1655, 0.1663, 0.568], ["Si", 0.3321, 0.4999, 0.5683], ["Si", 0.5003, 0.8345, 0.5685], ["Si", 0.5004, 0.3341, 0.5677], ["Si", 0.6667, 0.6672, 0.5681], ["Si", 0.8327, 0.0001, 0.5686], ["Si", 0.6668, 0.167, 0.5681], ["Si", 0.8332, 0.501, 0.5681], ["Si", 0.0007, 0.8344, 0.5684], ["Si", 0.9999, 0.3333, 0.5679], ["C", 0.1667, 0.5, 0.5537], ["C", 0.3333, 0.8333, 0.5537], ["C", 0.1667, 1.0, 0.5537], ["C", 0.3333, 0.3333, 0.5537], ["C", 0.5, 0.6667, 0.5537], ["C", 0.5, 0.1667, 0.5537], ["C", 0.6667, 0.5, 0.5537], ["C", 0.8333, 0.8333, 0.5537], ["C", 0.6667, 1.0, 0.5537], ["C", 0.8333, 0.3333, 0.5537], ["C", 0.0, 0.6667, 0.5537], ["C", 0.0, 0.1667, 0.5537], ["Si", 0.1667, 0.5, 0.5105], ["Si", 0.3333, 0.8333, 0.5105], ["Si", 0.1667, 1.0, 0.5105], ["Si", 0.3333, 0.3333, 0.5105], ["Si", 0.5, 0.6667, 0.5105], ["Si", 0.5, 0.1667, 0.5105], ["Si", 0.6667, 0.5, 0.5105], ["Si", 0.8333, 0.8333, 0.5105], ["Si", 0.6667, 1.0, 0.5105], ["Si", 0.8333, 0.3333, 0.5105], ["Si", 0.0, 0.6667, 0.5105], ["Si", 0.0, 0.1667, 0.5105], ["C", 0.1667, 0.6667, 0.4961], ["C", 0.3333, 0.0, 0.4961], ["C", 0.1667, 0.1667, 0.4961], ["C", 0.3333, 0.5, 0.4961], ["C", 0.5, 0.8333, 0.4961], ["C", 0.5, 0.3333, 0.4961], ["C", 0.6667, 0.6667, 0.4961], ["C", 0.8333, 0.0, 0.4961], ["C", 0.6667, 0.1667, 0.4961], ["C", 0.8333, 0.5, 0.4961], ["C", 0.0, 0.8333, 0.4961], ["C", 0.0, 0.3333, 0.4961], ["Si", 0.1667, 0.6667, 0.453], ["Si", 0.3333, 0.0, 0.453], ["Si", 0.1667, 0.1667, 0.453], ["Si", 0.3333, 0.5, 0.453], ["Si", 0.5, 0.8333, 0.453], ["Si", 0.5, 0.3333, 0.453], ["Si", 0.6667, 0.6667, 0.453], ["Si", 0.8333, 0.0, 0.453], ["Si", 0.6667, 0.1667, 0.453], ["Si", 0.8333, 0.5, 0.453], ["Si", 0.0, 0.8333, 0.453], ["Si", 0.0, 0.3333, 0.453], ["C", 1.0, 0.5, 0.4388], ["C", 0.1667, 0.8333, 0.4388], ["C", 0.0, 0.0, 0.4388], ["C", 0.1667, 0.3333, 0.4388], ["C", 0.3333, 0.6667, 0.4388], ["C", 0.3333, 0.1667, 0.4388], ["C", 0.5, 0.5, 0.4388], ["C", 0.6667, 0.8333, 0.4388], ["C", 0.5, 1.0, 0.4388], ["C", 0.6667, 0.3333, 0.4388], ["C", 0.8333, 0.6667, 0.4388], ["C", 0.8333, 0.1667, 0.4388], ["Si", 1.0, 0.5, 0.3956], ["Si", 0.1667, 0.8333, 0.3956], ["Si", 0.0, 0.0, 0.3956], ["Si", 0.1667, 0.3333, 0.3956], ["Si", 0.3333, 0.6667, 0.3956], ["Si", 0.3333, 0.1667, 0.3956], ["Si", 0.5, 0.5, 0.3956], ["Si", 0.6667, 0.8333, 0.3956], ["Si", 0.5, 1.0, 0.3956], ["Si", 0.6667, 0.3333, 0.3956], ["Si", 0.8333, 0.6667, 0.3956], ["Si", 0.8333, 0.1667, 0.3956], ["C", 0.1667, 0.6667, 0.3812], ["C", 0.3333, 0.0, 0.3812], ["C", 0.1667, 0.1667, 0.3812], ["C", 0.3333, 0.5, 0.3812], ["C", 0.5, 0.8333, 0.3812], ["C", 0.5, 0.3333, 0.3812], ["C", 0.6667, 0.6667, 0.3812], ["C", 0.8333, 0.0, 0.3812], ["C", 0.6667, 0.1667, 0.3812], ["C", 0.8333, 0.5, 0.3812], ["C", 0.0, 0.8333, 0.3812], ["C", 0.0, 0.3333, 0.3812], ["H", 0.1667, 0.6667, 0.3568], ["H", 0.3333, 0.0, 0.3568], ["H", 0.1667, 0.1667, 0.3568], ["H", 0.3333, 0.5, 0.3568], ["H", 0.5, 0.8333, 0.3568], ["H", 0.5, 0.3333, 0.3568], ["H", 0.6667, 0.6667, 0.3568], ["H", 0.8333, 0.0, 0.3568], ["H", 0.6667, 0.1667, 0.3568], ["H", 0.8333, 0.5, 0.3568], ["H", 0.0, 0.8333, 0.3568], ["H", 0.0, 0.3333, 0.3568], ["Si", 0.0052, 0.5043, 0.9987], ["Si", 0.1671, 0.8356, 0.0003], ["Si", 0.0047, 0.0071, 0.9999], ["Si", 0.171, 0.3399, 0.0001], ["Si", 0.3348, 0.6684, 0.0003], ["Si", 0.3389, 0.1684, 0.0009], ["Si", 0.5016, 0.5009, 0.0001], ["Si", 0.6685, 0.8329, 0.9999], ["Si", 0.5045, 0.0014, 0.9989], ["Si", 0.6671, 0.3332, 0.9999], ["Si", 0.8374, 0.6717, 0.0021], ["Si", 0.8368, 0.1675, 0.9991], ["C", 0.1685, 0.6694, 0.0144], ["C", 0.3368, 0.0003, 0.0141], ["C", 0.1719, 0.172, 0.014], ["C", 0.336, 0.5029, 0.0146], ["C", 0.5024, 0.8349, 0.0137], ["C", 0.5025, 0.3349, 0.0148], ["C", 0.6683, 0.6679, 0.0149], ["C", 0.8354, 0.0012, 0.014], ["C", 0.6703, 0.1677, 0.0138], ["C", 0.8362, 0.5012, 0.0134], ["C", 0.0033, 0.8396, 0.015], ["C", 0.0015, 0.3357, 0.0136], ["Si", 0.1668, 0.667, 0.0574], ["Si", 0.3341, 0.9998, 0.0573], ["Si", 0.1676, 0.1677, 0.0574], ["Si", 0.3336, 0.5004, 0.0575], ["Si", 0.5003, 0.8337, 0.0572], ["Si", 0.5004, 0.3336, 0.0576], ["Si", 0.6667, 0.6669, 0.0577], ["Si", 0.8336, 0.0001, 0.0573], ["Si", 0.6674, 0.1667, 0.0571], ["Si", 0.8338, 0.4997, 0.0571], ["Si", 0.0006, 0.8349, 0.0578], ["Si", 0.9999, 0.3338, 0.0571], ["C", 0.1667, 0.5, 0.0717], ["C", 0.3333, 0.8333, 0.0717], ["C", 0.1667, 1.0, 0.0717], ["C", 0.3333, 0.3333, 0.0717], ["C", 0.5, 0.6667, 0.0717], ["C", 0.5, 0.1667, 0.0717], ["C", 0.6667, 0.5, 0.0717], ["C", 0.8333, 0.8333, 0.0717], ["C", 0.6667, 1.0, 0.0717], ["C", 0.8333, 0.3333, 0.0717], ["C", 0.0, 0.6667, 0.0717], ["C", 0.0, 0.1667, 0.0717], ["Si", 0.1667, 0.5, 0.1149], ["Si", 0.3333, 0.8333, 0.1149], ["Si", 0.1667, 1.0, 0.1149], ["Si", 0.3333, 0.3333, 0.1149], ["Si", 0.5, 0.6667, 0.1149], ["Si", 0.5, 0.1667, 0.1149], ["Si", 0.6667, 0.5, 0.1149], ["Si", 0.8333, 0.8333, 0.1149], ["Si", 0.6667, 1.0, 0.1149], ["Si", 0.8333, 0.3333, 0.1149], ["Si", 0.0, 0.6667, 0.1149], ["Si", 0.0, 0.1667, 0.1149], ["C", 0.1667, 0.6667, 0.1293], ["C", 0.3333, 0.0, 0.1293], ["C", 0.1667, 0.1667, 0.1293], ["C", 0.3333, 0.5, 0.1293], ["C", 0.5, 0.8333, 0.1293], ["C", 0.5, 0.3333, 0.1293], ["C", 0.6667, 0.6667, 0.1293], ["C", 0.8333, 0.0, 0.1293], ["C", 0.6667, 0.1667, 0.1293], ["C", 0.8333, 0.5, 0.1293], ["C", 0.0, 0.8333, 0.1293], ["C", 0.0, 0.3333, 0.1293], ["Si", 0.1667, 0.6667, 0.1724], ["Si", 0.3333, 0.0, 0.1724], ["Si", 0.1667, 0.1667, 0.1724], ["Si", 0.3333, 0.5, 0.1724], ["Si", 0.5, 0.8333, 0.1724], ["Si", 0.5, 0.3333, 0.1724], ["Si", 0.6667, 0.6667, 0.1724], ["Si", 0.8333, 0.0, 0.1724], ["Si", 0.6667, 0.1667, 0.1724], ["Si", 0.8333, 0.5, 0.1724], ["Si", 0.0, 0.8333, 0.1724], ["Si", 0.0, 0.3333, 0.1724], ["C", 1.0, 0.5, 0.1866], ["C", 0.1667, 0.8333, 0.1866], ["C", 0.0, 0.0, 0.1866], ["C", 0.1667, 0.3333, 0.1866], ["C", 0.3333, 0.6667, 0.1866], ["C", 0.3333, 0.1667, 0.1866], ["C", 0.5, 0.5, 0.1866], ["C", 0.6667, 0.8333, 0.1866], ["C", 0.5, 1.0, 0.1866], ["C", 0.6667, 0.3333, 0.1866], ["C", 0.8333, 0.6667, 0.1866], ["C", 0.8333, 0.1667, 0.1866], ["Si", 1.0, 0.5, 0.2298], ["Si", 0.1667, 0.8333, 0.2298], ["Si", 0.0, 0.0, 0.2298], ["Si", 0.1667, 0.3333, 0.2298], ["Si", 0.3333, 0.6667, 0.2298], ["Si", 0.3333, 0.1667, 0.2298], ["Si", 0.5, 0.5, 0.2298], ["Si", 0.6667, 0.8333, 0.2298], ["Si", 0.5, 1.0, 0.2298], ["Si", 0.6667, 0.3333, 0.2298], ["Si", 0.8333, 0.6667, 0.2298], ["Si", 0.8333, 0.1667, 0.2298], ["C", 0.1667, 0.6667, 0.2442], ["C", 0.3333, 0.0, 0.2442], ["C", 0.1667, 0.1667, 0.2442], ["C", 0.3333, 0.5, 0.2442], ["C", 0.5, 0.8333, 0.2442], ["C", 0.5, 0.3333, 0.2442], ["C", 0.6667, 0.6667, 0.2442], ["C", 0.8333, 0.0, 0.2442], ["C", 0.6667, 0.1667, 0.2442], ["C", 0.8333, 0.5, 0.2442], ["C", 0.0, 0.8333, 0.2442], ["C", 0.0, 0.3333, 0.2442], ["H", 0.1667, 0.6667, 0.2687], ["H", 0.3333, 0.0, 0.2687], ["H", 0.1667, 0.1667, 0.2687], ["H", 0.3333, 0.5, 0.2687], ["H", 0.5, 0.8333, 0.2687], ["H", 0.5, 0.3333, 0.2687], ["H", 0.6667, 0.6667, 0.2687], ["H", 0.8333, 0.0, 0.2687], ["H", 0.6667, 0.1667, 0.2687], ["H", 0.8333, 0.5, 0.2687], ["H", 0.0, 0.8333, 0.2687], ["H", 0.0, 0.3333, 0.2687], ["O", 0.0335, 0.8471, 0.9083], ["O", 0.6527, 0.2509, 0.7165], ["O", 0.6675, 0.8266, 0.9623], ["O", 0.8267, 0.5772, 0.8501], ["O", 0.56, 0.1818, 0.8061], ["O", 0.9303, 0.1861, 0.799], ["O", 0.3253, 0.6596, 0.9629], ["Ta", 0.5751, 0.6773, 0.7946], ["Sc", 0.5536, 0.7139, 0.8731], ["O", 0.665, 0.3319, 0.6628], ["Ta", 0.5064, 0.1779, 0.9335], ["O", 0.4519, 0.5734, 0.7632], ["Ta", 0.8298, 0.9989, 0.8171], ["O", 0.0235, 0.0356, 0.9623], ["O", 0.9339, 0.9283, 0.7943], ["O", 0.4712, 0.3005, 0.7734], ["O", 0.1382, 0.1935, 0.7255], ["O", 0.229, 0.7727, 0.7304], ["O", 0.8023, 0.381, 0.7711], ["O", 0.7104, 0.6233, 0.7966], ["O", 0.6621, 0.6902, 0.7129], ["Sc", 0.9146, 0.7306, 0.8166], ["O", 0.782, 0.5445, 0.9136], ["Ta", 0.2335, 0.5757, 0.8258], ["O", 0.6608, 0.0287, 0.8346], ["O", 0.2644, 0.7239, 0.852], ["O", 0.5866, 0.0594, 0.7605], ["O", 0.1587, 0.6699, 0.91], ["Ta", 0.8429, 0.8261, 0.6949], ["O", 0.5425, 0.5086, 0.8692], ["Sc", 0.3214, 0.3474, 0.748], ["O", 0.5466, 0.8967, 0.889], ["O", 0.4963, 0.027, 0.6635], ["O", 0.8458, 0.1558, 0.9613], ["O", 0.6643, 0.2789, 0.8631], ["O", 0.9819, 0.4853, 0.6616], ["O", 0.3942, 0.0163, 0.8493], ["Sc", 0.1741, 0.0064, 0.9354], ["O", 0.6584, 0.8155, 0.6643], ["Sc", 0.9889, 0.3817, 0.7806], ["Sc", 0.673, 0.6442, 0.9395], ["O", 0.364, 0.0518, 0.715], ["O", 0.8409, 0.1871, 0.6637], ["O", 0.026, 0.7534, 0.7786], ["O", 0.3582, 0.5506, 0.9052], ["O", 0.8449, 0.6824, 0.9648], ["O", 0.6414, 0.1425, 0.911], ["O", 0.2933, 0.98, 0.79], ["Ta", 0.3039, 0.6519, 0.7459], ["O", 0.4911, 0.5137, 0.6621], ["O", 0.1826, 0.8347, 0.6634], ["Sc", 0.3334, 0.355, 0.8829], ["O", 0.459, 0.6394, 0.8298], ["O", 0.3103, 0.2328, 0.8427], ["O", 0.3188, 0.5111, 0.7166], ["Sc", 0.668, 0.9709, 0.9302], ["O", 0.17, 0.1816, 0.9112], ["Sc", 0.0949, 0.9574, 0.7648], ["Ta", 0.0156, 0.1922, 0.9323], ["O", 0.3437, 0.7287, 0.7877], ["O", 0.5185, 0.0101, 0.9614], ["O", 0.4522, 0.3448, 0.7153], ["O", 0.8639, 0.5204, 0.7119], ["Ta", 0.6186, 0.2468, 0.761], ["O", 0.3476, 0.1572, 0.9632], ["O", 0.4954, 0.3118, 0.9071], ["Ta", 0.0081, 0.1772, 0.6951], ["O", 0.9818, 0.8376, 0.7239], ["O", 0.1492, 0.8359, 0.9632], ["O", 0.2107, 0.4179, 0.852], ["O", 0.3565, 0.6864, 0.6637], ["O", 0.8667, 0.0486, 0.9084], ["Ta", 0.4867, 0.6451, 0.6913], ["O", 0.8525, 0.9977, 0.7107], ["O", 0.7085, 0.7696, 0.9035], ["O", 0.6457, 0.3142, 0.9628], ["Sc", 0.9122, 0.904, 0.8785], ["O", 0.8412, 0.6988, 0.6629], ["Ta", 0.8391, 0.3629, 0.6907], ["O", 0.9413, 0.2941, 0.7154], ["Sc", 0.2029, 0.8516, 0.8752], ["O", 0.9726, 0.0823, 0.8488], ["O", 0.0526, 0.8623, 0.85], ["Sc", 0.0144, 0.6631, 0.7388], ["O", 0.3395, 0.1817, 0.6603], ["Sc", 0.1377, 0.2494, 0.8214], ["Ta", 0.4722, 0.2136, 0.6921], ["O", 0.9871, 0.0032, 0.6645], ["O", 0.6524, 0.8783, 0.7889], ["Sc", 0.3427, 0.8717, 0.6915], ["O", 0.0219, 0.521, 0.9612], ["O", 0.2107, 0.169, 0.7857], ["O", 0.2026, 0.4195, 0.7908], ["O", 0.3416, 0.0171, 0.9106], ["Sc", 0.4904, 0.9547, 0.797], ["Ta", 0.3707, 0.1611, 0.8083], ["Ta", 0.6881, 0.4593, 0.8766], ["O", 0.0431, 0.5182, 0.8156], ["Sc", 0.9872, 0.6656, 0.9346], ["O", 0.4598, 0.7842, 0.7176], ["Ta", 0.2084, 0.5452, 0.9294], ["Ta", 0.5733, 0.071, 0.8673], ["O", 0.1646, 0.3505, 0.9625], ["O", 0.7492, 0.8213, 0.8443], ["O", 0.1391, 0.3056, 0.6633], ["O", 0.0513, 0.3639, 0.9129], ["O", 0.5063, 0.5047, 0.9633], ["O", 0.1001, 0.5272, 0.7484]]}, "structure_after_r2scan": {"lattice_angstrom": [[9.228, 5.328, 0.0], [-9.228, 5.328, 0.0], [0.0, 0.0, 43.818]], "sites_fractional": [["Si", 0.9976, 0.4979, 0.6247], ["Si", 0.1678, 0.8331, 0.6265], ["Si", 0.9983, 0.9989, 0.6259], ["Si", 0.1608, 0.3287, 0.6257], ["Si", 0.334, 0.6681, 0.6257], ["Si", 0.3304, 0.1661, 0.6233], ["Si", 0.4972, 0.4997, 0.6245], ["Si", 0.6635, 0.831, 0.6264], ["Si", 0.4984, 0.0051, 0.626], ["Si", 0.6655, 0.3338, 0.6242], ["Si", 0.8338, 0.6709, 0.6256], ["Si", 0.8322, 0.1676, 0.6256], ["C", 0.1659, 0.6652, 0.6118], ["C", 0.3317, 0.9999, 0.6105], ["C", 0.1633, 0.1649, 0.6108], ["C", 0.3292, 0.4983, 0.6117], ["C", 0.4998, 0.8364, 0.612], ["C", 0.4993, 0.3344, 0.6107], ["C", 0.6652, 0.6665, 0.611], ["C", 0.8309, 0.9988, 0.6122], ["C", 0.6664, 0.1676, 0.611], ["C", 0.8321, 0.5024, 0.6115], ["C", 0.0015, 0.8348, 0.6116], ["C", 0.9981, 0.3324, 0.6105], ["Si", 0.1667, 0.6663, 0.5684], ["Si", 0.3328, 0.9995, 0.5679], ["Si", 0.1655, 0.1658, 0.5679], ["Si", 0.3319, 0.4995, 0.5682], ["Si", 0.5002, 0.8342, 0.5685], ["Si", 0.5003, 0.3338, 0.5677], ["Si", 0.6665, 0.6668, 0.568], ["Si", 0.8326, 0.9995, 0.5685], ["Si", 0.6666, 0.1664, 0.568], ["Si", 0.833, 0.5006, 0.5681], ["Si", 0.0007, 0.8339, 0.5683], ["Si", 0.9998, 0.3331, 0.5679], ["C", 0.1667, 0.5, 0.5537], ["C", 0.3333, 0.8333, 0.5537], ["C", 0.1667, 1.0, 0.5537], ["C", 0.3333, 0.3333, 0.5537], ["C", 0.5, 0.6667, 0.5537], ["C", 0.5, 0.1667, 0.5537], ["C", 0.6667, 0.5, 0.5537], ["C", 0.8333, 0.8333, 0.5537], ["C", 0.6667, 1.0, 0.5537], ["C", 0.8333, 0.3333, 0.5537], ["C", 0.0, 0.6667, 0.5537], ["C", 0.0, 0.1667, 0.5537], ["Si", 0.1667, 0.5, 0.5105], ["Si", 0.3333, 0.8333, 0.5105], ["Si", 0.1667, 1.0, 0.5105], ["Si", 0.3333, 0.3333, 0.5105], ["Si", 0.5, 0.6667, 0.5105], ["Si", 0.5, 0.1667, 0.5105], ["Si", 0.6667, 0.5, 0.5105], ["Si", 0.8333, 0.8333, 0.5105], ["Si", 0.6667, 1.0, 0.5105], ["Si", 0.8333, 0.3333, 0.5105], ["Si", 0.0, 0.6667, 0.5105], ["Si", 0.0, 0.1667, 0.5105], ["C", 0.1667, 0.6667, 0.4961], ["C", 0.3333, 0.0, 0.4961], ["C", 0.1667, 0.1667, 0.4961], ["C", 0.3333, 0.5, 0.4961], ["C", 0.5, 0.8333, 0.4961], ["C", 0.5, 0.3333, 0.4961], ["C", 0.6667, 0.6667, 0.4961], ["C", 0.8333, 0.0, 0.4961], ["C", 0.6667, 0.1667, 0.4961], ["C", 0.8333, 0.5, 0.4961], ["C", 0.0, 0.8333, 0.4961], ["C", 0.0, 0.3333, 0.4961], ["Si", 0.1667, 0.6667, 0.453], ["Si", 0.3333, 0.0, 0.453], ["Si", 0.1667, 0.1667, 0.453], ["Si", 0.3333, 0.5, 0.453], ["Si", 0.5, 0.8333, 0.453], ["Si", 0.5, 0.3333, 0.453], ["Si", 0.6667, 0.6667, 0.453], ["Si", 0.8333, 0.0, 0.453], ["Si", 0.6667, 0.1667, 0.453], ["Si", 0.8333, 0.5, 0.453], ["Si", 0.0, 0.8333, 0.453], ["Si", 0.0, 0.3333, 0.453], ["C", 1.0, 0.5, 0.4388], ["C", 0.1667, 0.8333, 0.4388], ["C", 0.0, 0.0, 0.4388], ["C", 0.1667, 0.3333, 0.4388], ["C", 0.3333, 0.6667, 0.4388], ["C", 0.3333, 0.1667, 0.4388], ["C", 0.5, 0.5, 0.4388], ["C", 0.6667, 0.8333, 0.4388], ["C", 0.5, 1.0, 0.4388], ["C", 0.6667, 0.3333, 0.4388], ["C", 0.8333, 0.6667, 0.4388], ["C", 0.8333, 0.1667, 0.4388], ["Si", 1.0, 0.5, 0.3956], ["Si", 0.1667, 0.8333, 0.3956], ["Si", 0.0, 0.0, 0.3956], ["Si", 0.1667, 0.3333, 0.3956], ["Si", 0.3333, 0.6667, 0.3956], ["Si", 0.3333, 0.1667, 0.3956], ["Si", 0.5, 0.5, 0.3956], ["Si", 0.6667, 0.8333, 0.3956], ["Si", 0.5, 1.0, 0.3956], ["Si", 0.6667, 0.3333, 0.3956], ["Si", 0.8333, 0.6667, 0.3956], ["Si", 0.8333, 0.1667, 0.3956], ["C", 0.1667, 0.6667, 0.3812], ["C", 0.3333, 0.0, 0.3812], ["C", 0.1667, 0.1667, 0.3812], ["C", 0.3333, 0.5, 0.3812], ["C", 0.5, 0.8333, 0.3812], ["C", 0.5, 0.3333, 0.3812], ["C", 0.6667, 0.6667, 0.3812], ["C", 0.8333, 0.0, 0.3812], ["C", 0.6667, 0.1667, 0.3812], ["C", 0.8333, 0.5, 0.3812], ["C", 0.0, 0.8333, 0.3812], ["C", 0.0, 0.3333, 0.3812], ["H", 0.1667, 0.6667, 0.3568], ["H", 0.3333, 0.0, 0.3568], ["H", 0.1667, 0.1667, 0.3568], ["H", 0.3333, 0.5, 0.3568], ["H", 0.5, 0.8333, 0.3568], ["H", 0.5, 0.3333, 0.3568], ["H", 0.6667, 0.6667, 0.3568], ["H", 0.8333, 0.0, 0.3568], ["H", 0.6667, 0.1667, 0.3568], ["H", 0.8333, 0.5, 0.3568], ["H", 0.0, 0.8333, 0.3568], ["H", 0.0, 0.3333, 0.3568], ["Si", 0.003, 0.5008, 0.9991], ["Si", 0.1647, 0.8318, 0.0002], ["Si", 0.0027, 0.0037, 0.0001], ["Si", 0.169, 0.3367, 0.9999], ["Si", 0.3328, 0.6652, 0.0001], ["Si", 0.3364, 0.165, 0.0008], ["Si", 0.4992, 0.4974, 0.0001], ["Si", 0.6667, 0.8298, 0.9999], ["Si", 0.5025, 0.9981, 0.9993], ["Si", 0.6647, 0.3297, 0.9998], ["Si", 0.8355, 0.6686, 0.0021], ["Si", 0.8347, 0.1642, 0.9993], ["C", 0.1671, 0.6667, 0.0144], ["C", 0.3347, 0.9973, 0.014], ["C", 0.1703, 0.1694, 0.0139], ["C", 0.3342, 0.5002, 0.0145], ["C", 0.5006, 0.8318, 0.0137], ["C", 0.5004, 0.3319, 0.0147], ["C", 0.6666, 0.665, 0.0149], ["C", 0.8337, 0.9984, 0.014], ["C", 0.6688, 0.1652, 0.0138], ["C", 0.834, 0.4983, 0.0134], ["C", 0.0015, 0.8366, 0.015], ["C", 0.9999, 0.3326, 0.0136], ["Si", 0.1667, 0.6666, 0.0573], ["Si", 0.3337, 0.9991, 0.0573], ["Si", 0.1675, 0.1674, 0.0573], ["Si", 0.3333, 0.4998, 0.0574], ["Si", 0.4999, 0.833, 0.0571], ["Si", 0.4999, 0.333, 0.0575], ["Si", 0.6664, 0.6664, 0.0576], ["Si", 0.8333, 0.9995, 0.0572], ["Si", 0.6672, 0.1663, 0.0571], ["Si", 0.8333, 0.499, 0.0571], ["Si", 0.0003, 0.8344, 0.0577], ["Si", 0.9996, 0.3332, 0.0571], ["C", 0.1667, 0.5, 0.0717], ["C", 0.3333, 0.8333, 0.0717], ["C", 0.1667, 1.0, 0.0717], ["C", 0.3333, 0.3333, 0.0717], ["C", 0.5, 0.6667, 0.0717], ["C", 0.5, 0.1667, 0.0717], ["C", 0.6667, 0.5, 0.0717], ["C", 0.8333, 0.8333, 0.0717], ["C", 0.6667, 1.0, 0.0717], ["C", 0.8333, 0.3333, 0.0717], ["C", 0.0, 0.6667, 0.0717], ["C", 0.0, 0.1667, 0.0717], ["Si", 0.1667, 0.5, 0.1149], ["Si", 0.3333, 0.8333, 0.1149], ["Si", 0.1667, 1.0, 0.1149], ["Si", 0.3333, 0.3333, 0.1149], ["Si", 0.5, 0.6667, 0.1149], ["Si", 0.5, 0.1667, 0.1149], ["Si", 0.6667, 0.5, 0.1149], ["Si", 0.8333, 0.8333, 0.1149], ["Si", 0.6667, 1.0, 0.1149], ["Si", 0.8333, 0.3333, 0.1149], ["Si", 0.0, 0.6667, 0.1149], ["Si", 0.0, 0.1667, 0.1149], ["C", 0.1667, 0.6667, 0.1293], ["C", 0.3333, 0.0, 0.1293], ["C", 0.1667, 0.1667, 0.1293], ["C", 0.3333, 0.5, 0.1293], ["C", 0.5, 0.8333, 0.1293], ["C", 0.5, 0.3333, 0.1293], ["C", 0.6667, 0.6667, 0.1293], ["C", 0.8333, 0.0, 0.1293], ["C", 0.6667, 0.1667, 0.1293], ["C", 0.8333, 0.5, 0.1293], ["C", 0.0, 0.8333, 0.1293], ["C", 0.0, 0.3333, 0.1293], ["Si", 0.1667, 0.6667, 0.1724], ["Si", 0.3333, 0.0, 0.1724], ["Si", 0.1667, 0.1667, 0.1724], ["Si", 0.3333, 0.5, 0.1724], ["Si", 0.5, 0.8333, 0.1724], ["Si", 0.5, 0.3333, 0.1724], ["Si", 0.6667, 0.6667, 0.1724], ["Si", 0.8333, 0.0, 0.1724], ["Si", 0.6667, 0.1667, 0.1724], ["Si", 0.8333, 0.5, 0.1724], ["Si", 0.0, 0.8333, 0.1724], ["Si", 0.0, 0.3333, 0.1724], ["C", 1.0, 0.5, 0.1866], ["C", 0.1667, 0.8333, 0.1866], ["C", 0.0, 0.0, 0.1866], ["C", 0.1667, 0.3333, 0.1866], ["C", 0.3333, 0.6667, 0.1866], ["C", 0.3333, 0.1667, 0.1866], ["C", 0.5, 0.5, 0.1866], ["C", 0.6667, 0.8333, 0.1866], ["C", 0.5, 1.0, 0.1866], ["C", 0.6667, 0.3333, 0.1866], ["C", 0.8333, 0.6667, 0.1866], ["C", 0.8333, 0.1667, 0.1866], ["Si", 1.0, 0.5, 0.2298], ["Si", 0.1667, 0.8333, 0.2298], ["Si", 0.0, 0.0, 0.2298], ["Si", 0.1667, 0.3333, 0.2298], ["Si", 0.3333, 0.6667, 0.2298], ["Si", 0.3333, 0.1667, 0.2298], ["Si", 0.5, 0.5, 0.2298], ["Si", 0.6667, 0.8333, 0.2298], ["Si", 0.5, 1.0, 0.2298], ["Si", 0.6667, 0.3333, 0.2298], ["Si", 0.8333, 0.6667, 0.2298], ["Si", 0.8333, 0.1667, 0.2298], ["C", 0.1667, 0.6667, 0.2442], ["C", 0.3333, 0.0, 0.2442], ["C", 0.1667, 0.1667, 0.2442], ["C", 0.3333, 0.5, 0.2442], ["C", 0.5, 0.8333, 0.2442], ["C", 0.5, 0.3333, 0.2442], ["C", 0.6667, 0.6667, 0.2442], ["C", 0.8333, 0.0, 0.2442], ["C", 0.6667, 0.1667, 0.2442], ["C", 0.8333, 0.5, 0.2442], ["C", 0.0, 0.8333, 0.2442], ["C", 0.0, 0.3333, 0.2442], ["H", 0.1667, 0.6667, 0.2687], ["H", 0.3333, 0.0, 0.2687], ["H", 0.1667, 0.1667, 0.2687], ["H", 0.3333, 0.5, 0.2687], ["H", 0.5, 0.8333, 0.2687], ["H", 0.5, 0.3333, 0.2687], ["H", 0.6667, 0.6667, 0.2687], ["H", 0.8333, 0.0, 0.2687], ["H", 0.6667, 0.1667, 0.2687], ["H", 0.8333, 0.5, 0.2687], ["H", 0.0, 0.8333, 0.2687], ["H", 0.0, 0.3333, 0.2687], ["O", 0.0276, 0.837, 0.9083], ["O", 0.6498, 0.2249, 0.715], ["O", 0.6646, 0.8209, 0.9623], ["O", 0.8145, 0.5568, 0.8509], ["O", 0.5446, 0.1559, 0.8051], ["O", 0.9184, 0.1634, 0.7988], ["O", 0.3221, 0.6543, 0.9627], ["Ta", 0.5625, 0.6546, 0.7963], ["Sc", 0.5411, 0.6986, 0.8737], ["O", 0.663, 0.3251, 0.6624], ["Ta", 0.5024, 0.1667, 0.9343], ["O", 0.4386, 0.5512, 0.7646], ["Ta", 0.816, 0.9775, 0.817], ["O", 0.02, 0.0291, 0.9624], ["O", 0.9175, 0.9013, 0.7948], ["O", 0.4558, 0.2731, 0.7726], ["O", 0.1429, 0.189, 0.7235], ["O", 0.2222, 0.7545, 0.7291], ["O", 0.7847, 0.3422, 0.7705], ["O", 0.6947, 0.5969, 0.7977], ["O", 0.6627, 0.6835, 0.7127], ["Sc", 0.9017, 0.7039, 0.8168], ["O", 0.7756, 0.5342, 0.9139], ["Ta", 0.2178, 0.5534, 0.8265], ["O", 0.6493, 0.0104, 0.8349], ["O", 0.2516, 0.7061, 0.8519], ["O", 0.5601, 0.0257, 0.7598], ["O", 0.1509, 0.6578, 0.9103], ["Ta", 0.8438, 0.8201, 0.6949], ["O", 0.5336, 0.4943, 0.8698], ["Sc", 0.3266, 0.3338, 0.7459], ["O", 0.5369, 0.8834, 0.8898], ["O", 0.4923, 0.0217, 0.6634], ["O", 0.8422, 0.1508, 0.9614], ["O", 0.6504, 0.2618, 0.8625], ["O", 0.9772, 0.4792, 0.6618], ["O", 0.3829, 0.9979, 0.8494], ["Sc", 0.1692, 0.9976, 0.9354], ["O", 0.6564, 0.8112, 0.6642], ["Sc", 0.9795, 0.3618, 0.7807], ["Sc", 0.6683, 0.6365, 0.94], ["O", 0.3623, 0.0404, 0.715], ["O", 0.8383, 0.1792, 0.6632], ["O", 0.0114, 0.7282, 0.7783], ["O", 0.348, 0.5375, 0.9052], ["O", 0.8413, 0.6769, 0.9648], ["O", 0.6365, 0.1322, 0.9109], ["O", 0.2749, 0.9543, 0.7914], ["Ta", 0.299, 0.636, 0.7456], ["O", 0.4901, 0.5086, 0.6619], ["O", 0.1812, 0.8303, 0.6632], ["Sc", 0.3241, 0.341, 0.8831], ["O", 0.443, 0.6177, 0.8308], ["O", 0.3027, 0.2176, 0.8429], ["O", 0.3226, 0.5024, 0.7159], ["Sc", 0.6611, 0.9619, 0.9304], ["O", 0.1635, 0.1719, 0.9112], ["Sc", 0.0821, 0.9344, 0.7666], ["Ta", 0.0082, 0.1817, 0.9325], ["O", 0.3303, 0.7062, 0.7878], ["O", 0.5146, 0.004, 0.9616], ["O", 0.4641, 0.335, 0.715], ["O", 0.8527, 0.5019, 0.7129], ["Ta", 0.6009, 0.2159, 0.7594], ["O", 0.3429, 0.1502, 0.9631], ["O", 0.4901, 0.2979, 0.9072], ["Ta", 0.0096, 0.171, 0.694], ["O", 0.9796, 0.826, 0.7238], ["O", 0.145, 0.829, 0.9631], ["O", 0.1948, 0.3966, 0.8529], ["O", 0.3551, 0.6819, 0.6635], ["O", 0.8601, 0.0364, 0.9088], ["Ta", 0.4896, 0.6428, 0.6907], ["O", 0.8538, 0.9917, 0.7104], ["O", 0.6998, 0.7563, 0.9033], ["O", 0.6426, 0.308, 0.9627], ["Sc", 0.8998, 0.884, 0.8785], ["O", 0.8407, 0.6936, 0.6627], ["Ta", 0.8347, 0.3502, 0.6904], ["O", 0.9444, 0.2879, 0.7145], ["Sc", 0.1925, 0.8345, 0.8755], ["O", 0.9594, 0.0589, 0.8488], ["O", 0.0391, 0.8395, 0.8499], ["Sc", 0.0092, 0.6472, 0.738], ["O", 0.3374, 0.1758, 0.6603], ["Sc", 0.1256, 0.2278, 0.8221], ["Ta", 0.4721, 0.1976, 0.6908], ["O", 0.9872, 0.998, 0.6641], ["O", 0.6383, 0.8547, 0.7895], ["Sc", 0.3382, 0.8591, 0.6911], ["O", 0.0175, 0.5139, 0.9615], ["O", 0.1956, 0.1448, 0.7865], ["O", 0.1875, 0.3987, 0.7929], ["O", 0.337, 0.0065, 0.9111], ["Sc", 0.474, 0.9306, 0.798], ["Ta", 0.3569, 0.1385, 0.8086], ["Ta", 0.6765, 0.4422, 0.8777], ["O", 0.029, 0.4998, 0.8153], ["Sc", 0.981, 0.6561, 0.935], ["O", 0.4569, 0.7738, 0.7181], ["Ta", 0.2005, 0.5335, 0.9303], ["Ta", 0.563, 0.0565, 0.8675], ["O", 0.1614, 0.3454, 0.9622], ["O", 0.733, 0.7998, 0.8444], ["O", 0.1385, 0.3026, 0.6627], ["O", 0.042, 0.3531, 0.9132], ["O", 0.5023, 0.4981, 0.9633], ["O", 0.0957, 0.5118, 0.7488]]}, "definitions": "The barrier for holes is the channel's valence edge less the insulator's, and that for electrons is the insulator's conduction edge less the channel's. By our own rule, the glass's valence edge passes over one filled level for every 20 anions, which in oxides usually puts it 0.2 to 0.7 eV under the highest, and with nitrogen can put it further. Its conduction edge passes over up to as many empty levels that are spread over fewer than ten atoms.", "run_times": ["r²SCAN and HSE06 on the channel's crystal (8 atoms): 8 s on 16 vCPUs (Intel Xeon).", "melt, quench and vibrations of the glass with PET-MAD, 6 runs (102 atoms): 1,487 to 1,581 s each on 4 vCPUs (AMD EPYC).", "r²SCAN relaxation of the glass in the DFT code, 6 runs (102 atoms): 207 to 460 s each on 16 vCPUs (AMD EPYC).", "levels of the glass in the DFT code, once with HSE06 and twice with dielectric-dependent PBE0, 6 runs (102 atoms): 228 to 411 s each on 16 vCPUs (AMD EPYC).", "melt and quench of the insulator on the channel with PET-MAD, 10 runs (276 atoms): 1,084 to 2,004 s each on 16 vCPUs (AMD EPYC).", "r²SCAN relaxation of the stack in the DFT code, 10 runs (372 atoms): 209 to 361 s each on 16 vCPUs (AMD EPYC)."]}